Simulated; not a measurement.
{"formula": "TiPtCu2", "space_group": "P2_1/m", "property": "plasma frequency and Fermi velocity", "method": {"name": "r²SCAN", "program": "The DFT code and BoltzTraP2 26.3.1", "known_error": "In our tests on 28 metals, its plasma frequencies missed the measured ones by 13% in the median and were mostly too high, most of all in the magnets Fe and FeSn, at 1.7 and 2.6 times the measured."}, "notes": ["BoltzTraP2 interpolated the bands from 501 irreducible k-points. The sums over the Fermi surface are at 300 K, without spin–orbit coupling. The plasma frequency is Drude's, unscreened. All electrons are taken to have one mean free path λ, which isn't calculated. Correlations that make electrons heavier are left out."], "structure": {"cell": {"a": 4.637, "b": 4.462, "c": 5.259, "beta": 90.56}, "sites": [["Ti", "2e", 0.1546, 0.25, 0.2283], ["Pt", "2e", 0.6773, 0.25, 0.9936], ["Cu", "2e", 0.172, 0.25, 0.7197], ["Cu", "2e", 0.6647, 0.25, 0.4972]], "relaxed_in": "r²SCAN", "starting_structure": "a calculated one from the Alexandria database"}, "values": {"plasma_frequency_eV": 3.6, "rms_fermi_velocity_1e5_m_per_s": 3.16, "resistivity_times_mean_free_path_1e-16_ohm_m2": 14.2, "lowest_plasma_frequency_eV": 3.34, "highest_plasma_frequency_eV": 3.82, "resistivity_times_mean_free_path_along_best_axis_1e-16_ohm_m2": 13.1, "resistivity_times_mean_free_path_along_worst_axis_1e-16_ohm_m2": 15.8}, "ground_state": {"method": "r²SCAN", "program": "dft", "energy_above_hull_meV_per_atom": 40, "magnetic_order": "none"}, "notes_on_the_results": {"notes": ["The plasma frequency is 3.82 eV along b, 3.62 at 8° from [101] and 3.34 at 16° from [10−1], with a root mean square of 3.60. On their own k-mesh, these sums have 0.67 states per eV and atom at the Fermi level.", "The resistivity times λ is 13.1 × 10⁻¹⁶ Ω m² along b, 14.0 at 17° from the normal to the ab plane and 15.8 at 17° from a, with a harmonic mean of 14.2."]}, "run_times": {"this_property": ["r²SCAN single point with band energies, 3 runs (8 atoms, 420 k-points): from 12 s (bands at 194 k-points) to 15 s (bands at 501 k-points) on 16 vCPUs (AMD EPYC), summing to 41 s.", "BoltzTraP2, band interpolation and Boltzmann transport, 2 runs (8 atoms, 5 bands): 5 s (194 irreducible k-points) and 6 s (501 irreducible k-points) on 4 vCPUs (AMD EPYC).", "Together these used 12 vCPU-minutes."]}}